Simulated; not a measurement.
{"fragment": "EtCp", "formula": "C7H9", "abbreviations": {"EtCp": "ethylcyclopentadienyl, C7H9"}, "face": "IrSi(011)", "about": "Part of a network of reactions for the thermal atomic layer deposition of IrSi on itself. The slab was cut from the crystal at rev-vdW-DF2's lattice (a = 5.556, b = 3.295, c = 6.265 Å), and is 7.4 Å thick, with its lowest 50% of atoms held and Si outermost. In rev-vdW-DF2 it had the lowest surface energy, by only 1 to 3%, of 38 endings of 9 low-index faces that aren't polar, each in its smallest cell, at chemical potentials midway between those of the film's equilibria with its two neighbouring solids. In rev-vdW-DF2's tests of this slab with Cl, CO and an adatom, a finer k-mesh than the energies' moved an energy of adsorption by up to 0.03 eV (1.6%), and more held layers by 0.07 eV (4.1%), where the percentages are of those energies' mean size.", "method": "Plane-wave PAW DFT. rev-vdW-DF2 made the structures and vibrations, from starts that learned potentials proposed, and r²SCAN+rVV10, optB88-vdW and RPBE are single points on those structures. optB88-vdW is close kin to rev-vdW-DF2, so their agreement shows little, and RPBE has no dispersion, so it binds large fragments too weakly. A star marks what is adsorbed. Each fragment is alone in its cell on a clean face, where a film that grows is crowded and rough. Energies are electronic, with no zero-point energy unless they say so. The slab is Ir48Si48, with its lowest 48 atoms held, in a cell of 1.57 nm² by 25 Å, with a dipole correction. Its k-mesh is 2×2 shifted for structures and 2×2 shifted for energies, which are extrapolated from a Gaussian smearing of 0.2 eV. Each energy had a search for lower electronic states. rev-vdW-DF2's also tested for a magnet, and the other methods have spin only where it found one. Free molecules and solids were relaxed in rev-vdW-DF2 too, in cells and meshes of their own, and each method has one cutoff for them and the slab. Atoms count as bonded within 1.22 times the sum of their covalent radii plus 0.1 Å, and hollows of different stacking aren't told apart. Wavenumbers are with the slab held still, so by the reduced mass the stretch of a bond to one of its atoms is too low, by up to about half where that atom is much the lighter.", "search": "The learned potential PET-MAD relaxed 112 starts, which were made by docking it at random sites. It then tried 96 changes to the lowest. Another learned potential relaxed 144 more starts. DFT relaxed 5 of the proposed structures.", "known_errors": ["Against 9 binding energies of H, O and small molecules on Ru, Rh and Ir, derived from measurements, the mean absolute error was 0.33 eV (29% of the mean size) in rev-vdW-DF2, 0.49 (43%) in r²SCAN+rVV10, 0.33 (29%) in optB88-vdW and 0.29 (25%) in RPBE. In rev-vdW-DF2, all of them were too strong. RPBE's error is mostly that of NH₃ and two alkanes, which it binds too weakly or not at all. In rev-vdW-DF2, 7 differences between them of over 0.2 eV (0.61 on average) were 25% off, and 100% had the right sign. So rev-vdW-DF2 missed our pass mark (0.2 eV and 25%, with differences under 50% off and 85% right in sign). Trends between faces are barely tested. No measured case had a halogen, a precursor or a large ligand, or was on Mo or a compound.", "A random 75 early fragments were searched again, about three times as hard and from another seed. In rev-vdW-DF2 that found a state over 0.1 eV lower (3% of a mean formation energy) in 6 of them, by at most 0.8 eV. The larger ones among them had had about 50 to 65 starts on PET-MAD, where later ones have 112."], "first_starts_that_became_something_else_on_PET-MAD": {"cyclo[C(CH2CH3)CCHCHCH]* + H*": 4}, "formation_energy_eV": {"reaction": "7 CH4(g) → (EtCp)* + 9.5 H2(g)", "rev-vdW-DF2": 5.79, "r²SCAN+rVV10": 6.42, "optB88-vdW": 5.81, "RPBE": 7.88, "range": "2.09 eV, 32% of their mean size (0.63 eV without RPBE)", "signs": "agree"}, "in_rev-vdW-DF2": {"bonded": "C to 1 Si (×2); C to 1 Ir", "bonds_to_the_slab_Å": {"C11–Si(s)": [1.93], "C13–Ir(s)": [2.24], "C15–Si(s)": [1.93]}, "own_bonds_Å": {"C1–C5": 1.52, "C5–C8": 1.5, "C8–C9": 1.36, "C9–C11": 1.49, "C11–C13": 1.54, "C8–C15": 1.5, "C13–C15": 1.54}, "bader_charge_e": -1.13, "bader_charges_e": {"C1": 0.03, "C5": 0.05, "C8": -0.03, "C9": -0.06, "C11": -0.57, "C13": -0.1, "C15": -0.57}, "work_function_eV": {"clean": 4.95, "with_it": 4.62}, "d_band_centre_of_the_bonded_atoms_when_clean_eV": -2.08, "largest_move_of_a_slab_atom_Å": 0.18, "poses_and_their_eV_above_it_on_the_structures_mesh": [["C to 1 Si (×2); C to 1 Ir", 0.0], ["C to 1 Si (×2); C to 1 Ir", 0.03], ["C to 1 Si; C to 1 Ir", 0.06]], "structure_Å": "C1 0.00 0.00 3.56; H2 -0.01 -0.69 4.42; H3 -0.48 0.94 3.88; H4 -0.62 -0.44 2.76; C5 1.42 0.25 3.07; H6 2.02 0.75 3.85; H7 1.39 0.99 2.23; C8 2.15 -0.96 2.59; C9 1.73 -2.25 2.61; H10 0.77 -2.59 2.99; C11 2.68 -3.17 1.93; H12 2.97 -4.09 2.47; C13 3.85 -2.28 1.47; H14 4.85 -2.61 1.77; C15 3.48 -0.85 1.91; H16 4.26 -0.32 2.48; Si(s) 2.01 -3.53 0.16; Ir(s) 3.95 -2.33 -0.77; Si(s) 3.30 -0.12 0.14"}, "run_times": ["a search for a fragment's poses with the learned potential PET-MAD (112 atoms): 651 s on 16 vCPUs (AMD EPYC).", "relaxations with a learned potential, and not DFT (112 atoms): 23 s on one shared H100.", "rev-vdW-DF2 relaxation of a slab, 6 runs (96 to 112 atoms): 55 to 2,021 s each on 16 vCPUs (AMD EPYC, Intel Xeon).", "rev-vdW-DF2 single point on a slab, with a search for lower electronic states, 3 runs (96 to 112 atoms): 29 to 266 s each on 16 vCPUs (AMD EPYC).", "r²SCAN+rVV10 single point on a slab, with a search for lower electronic states, 2 runs (96 to 112 atoms): 116 to 394 s each on 16 vCPUs (AMD EPYC, Intel Xeon).", "optB88-vdW single point on a slab, with a search for lower electronic states, 2 runs (96 to 112 atoms): 31 to 174 s each on 16 vCPUs (AMD EPYC, Intel Xeon).", "RPBE single point on a slab, with a search for lower electronic states, 2 runs (96 to 112 atoms): 21 to 46 s each on 16 vCPUs (AMD EPYC).", "rev-vdW-DF2 force constants of an adsorbate by finite differences in the DFT code, 3 runs (112 atoms): 724 to 3,032 s each on 16 vCPUs (AMD EPYC, Intel Xeon)."]}